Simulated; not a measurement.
{"formula": "C9H6CrO3", "space_group": "P2_1/m", "property": "point defect", "of": {"defect": "Cl on O's site", "site": ["O", "4f", 0.4275, 0.0631, 0.2759]}, "method": {"name": "DD-RSH-CAM supercell at one k-point, with the atoms held where r²SCAN+rVV10 left them after a search in PBEsol, and corrected for its size", "program": "VASP 6.6.1, with our DFT code for the band gap and the permittivities, and pydefect 0.10.1 for the correction", "known_error": "Seventeen donors' levels were 0.19 eV from measured ones on average, but the six deeper than 0.1 eV were 0.4 off and the worst 1.7."}, "notes": ["Charges from +1 to −1 were calculated, in a supercell of 114 atoms whose images lie 9.4 Å apart. There, at one mean-value k-point, away from Γ, VASP relaxed eleven defect structures with PBEsol, and then, with r²SCAN+rVV10, the best at each charge that the defect held. A relaxation stops, often at its first step in the second functional, once it is predicted to gain under 4 meV more in the first or 8 meV in the second, and that gain is counted. One that runs out of steps may have up to 50 meV left. The size correction (after Kumagai and Oba) uses a static permittivity of 3.6 to 3.9 by axis. Of two sites it is on the one that is lowest at a charge of +1, by 0.04 eV in PBEsol. Its other charges were started only there, and on another site its levels may differ.", "VASP then ran DD-RSH-CAM on three of the defect's structures and on the perfect cell, with the atoms held. Those are the states that were stable in r²SCAN or might become so, and the hybrid hasn't tested any other charge. The valence-band top is the perfect cell's highest level, moved by r²SCAN's step from its k-point to the true top, and the gap of 5.9 eV is DD-RSH-CAM's by our DFT code. DD-RSH-CAM's share of exact exchange falls from 100% at short range to 34% at long range, which is the inverse of the crystal's electronic permittivity, and is half way between at 0.4 Å. Where a band edge is made of d levels whose shell isn't full, DD-RSH-CAM's gap can be far too wide: by 1 to 3 eV in the monoxides from MnO to NiO (Liu et al., 2020, J. Phys.: Condens. Matter 32, 015502). In our tests it is 0.7 eV too wide in TiO₂, whose shell is empty, and in LiCoO₂, whose cobalt has no moment, it is 6.5 eV where HSE06 gives 4.2.", "Only the nearest neighbours are listed, so longer bonds may be left out.", "The remaining notes are on the crystal's structure and ground state.", "In a crystal of molecules, the gap in r²SCAN+rVV10 was typically 35 to 45% narrower than by G₀W₀ in our tests."], "caution": "Some of these results are doubtful; see the notes after them.", "structure": {"cell": {"a": 5.878, "b": 10.782, "c": 6.422, "beta": 99.8}, "sites": [["Cr", "2e", 0.1669, 0.25, 0.4828], ["H", "4f", 0.1074, 0.0187, 0.7316], ["H", "4f", 0.2559, 0.6345, 0.3968], ["H", "4f", 0.4698, 0.1351, 0.8642], ["C", "2e", 0.944, 0.25, 0.2491], ["C", "4f", 0.099, 0.6843, 0.3358], ["C", "4f", 0.1053, 0.1192, 0.7369], ["C", "4f", 0.3115, 0.1851, 0.8108], ["C", "4f", 0.3252, 0.1347, 0.3592], ["O", "2e", 0.7957, 0.25, 0.1048], ["O", "4f", 0.4275, 0.0631, 0.2759]], "relaxed_in": "r²SCAN+rVV10", "starting_structure": "a measured one from the Crystallography Open Database"}, "values": {"host_band_gap_eV": 5.91, "stable_charges": [1, 0, -1], "transition_levels": [{"charges": "+1/0", "above_valence_band_eV": 2.49, "below_conduction_band_eV": 3.42}, {"charges": "0/-1", "above_valence_band_eV": 4.91, "below_conduction_band_eV": 1.0}]}, "ground_state": {"method": "r²SCAN+rVV10", "program": "our DFT code", "energy_above_hull_meV_per_atom": 354, "magnetic_order": "none"}, "notes_on_the_results": {"notes": ["As the Fermi level rises through the gap, the defect's charge goes from +1 to 0, then −1. (+1/0) lies 2.49 eV above the valence-band top and 3.42 eV below the conduction-band bottom. (0/−1) lies 4.91 eV above the valence-band top and 1.00 eV below the conduction-band bottom.", "Counting from the valence-band top, the study from r²SCAN+rVV10's energies, in HSE06's gap of 4.2 eV, has (+1/0) at 1.62 eV; (0/−1) at 3.42 eV. That puts (+1/0) 2.55 eV and (0/−1) 0.75 eV below HSE06's conduction-band bottom.", "At a charge of +1, it has 1 C at 1.61 Å, where O had 1 C at 1.16 Å, and lies 0.3 Å off the site. At a charge of 0, with one unpaired electron and 75% of the atoms' spin on one Cr and one C, it has 1 C at 1.69 Å, where O had 1 C at 1.16 Å, and lies 0.5 Å off the site. At a charge of −1, it has 1 C at 1.87 Å, where O had 1 C at 1.16 Å, and lies 0.6 Å off the site.", "At a charge of +1, DD-RSH-CAM leaves a force of 2.7 eV/Å, net of any in the perfect cell, on an atom, so that state might gain up to some tenths of an eV by relaxing."]}, "run_times": {"this_property": ["Our DFT code, r²SCAN DFPT permittivity and Born charges with their ground state (38 atoms, 36 k-points, further k-points of its own for the field's response): 25 s on 16 vCPUs (Intel Xeon).", "Our DFT code, RPA@r²SCAN dielectric matrix at one q-point with its ground state (38 atoms, 2 k-points, 1,673 empty bands, 150 eV screening cutoff): 77 s on 16 vCPUs (Intel Xeon).", "Our DFT code, DD-RSH-CAM single point (38 atoms, 20 k-points): 2.4 min on 16 vCPUs (Intel Xeon).", "Our DFT code, DD-RSH-CAM's screened stand-in single point with band energies (38 atoms, 20 k-points, bands at 2 k-points): 3.7 min on 16 vCPUs (Intel Xeon).", "Our DFT code, r²SCAN single point, 2 runs (38 atoms): 7 s (36 k-points) and 11 s (108 k-points) on 16 vCPUs (AMD EPYC).", "Our DFT code, r²SCAN single point with band energies, 3 runs (38 atoms): from 8 s (36 k-points, bands at 38 k-points) to 16 s (36 k-points, bands at 87 k-points) on 16 vCPUs, summing to 35 s.", "Our DFT code, HSE06 single point with band energies (38 atoms, 20 k-points, bands at 2 k-points): 2.6 min on 16 vCPUs (Intel Xeon).", "Our DFT code, r²SCAN DFPT Γ-point phonons, permittivity and Born charges with their ground state (38 atoms, 36 k-points, further k-points of its own for the field's response): 2.1 min on 16 vCPUs (Intel Xeon).", "pydefect, finite-size charge corrections, 12 runs: 2 to 4 s each on 4 vCPUs, summing to 30 s.", "Its runs, timed or not, include those on the perfect crystal, and the semilocal search for the defect's structures."]}}